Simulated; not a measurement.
{"formula": "Li4GeO4", "space_group": "Cmcm", "property": "point defect", "of": {"defect": "interstitial O"}, "method": {"name": "r²SCAN supercell at one k-point, searched from several starting structures in PBEsol, corrected for its size, and set against HSE06's band edges", "program": "VASP 6.6.1, with our DFT code for the band edges and the permittivity, our DFT code for the search for higher spins, and pydefect 0.10.1 for the correction"}, "notes": ["Charges from +2 to −2 were calculated, in a supercell of 72 atoms whose images lie 9.5 Å apart. There, at one mean-value k-point, away from Γ, VASP relaxed 16 defect structures with PBEsol, and then, with r²SCAN, the best at each charge that the defect held. A relaxation stops, often at its first step in the second functional, once it is predicted to gain under 4 meV more in the first or 8 meV in the second, and that gain is counted. One that runs out of steps may have up to 50 meV left. The size correction (after Kumagai and Oba) uses a static permittivity of 6.5 to 7.4 by axis.", "The remaining notes are on the crystal's structure and ground state.", "The gap in r²SCAN is typically 20 to 30% too narrow, by our tests."], "caution": "Some of these results are doubtful; see the notes after them.", "values": {"host_band_gap_eV": 6.19, "stable_charges": [1, 0, -2], "further_charges_may_be_stable": true, "transition_levels": [{"charges": "+1/0", "above_valence_band_eV": 1.13, "below_conduction_band_eV": 5.06}, {"charges": "0/-2", "above_valence_band_eV": 3.72, "below_conduction_band_eV": 2.47}], "formation_energy_with_fermi_level_at_valence_band_top_eV": {"+1": 1.66, "0": 2.79, "-1": 6.59, "-2": 10.22}, "formation_energy_with_fermi_level_in_mid_gap_eV": 2.79, "growth_for_these_energies": {"favours_the_defect": "most", "chemical_potentials_from_elements_at_0_K_eV": {"O": -1.1}, "in_equilibrium_with": ["O₂ gas at 1000 K and 1 bar"]}, "opposite_growth": {"chemical_potentials_from_elements_at_0_K_eV": {"O": -3.72}, "in_equilibrium_with": ["elemental Ge", "solid Li₂O from the Materials Project"], "adds_to_formation_energy_eV": 2.62}, "unpaired_electrons": {"+1": 1, "0": 0, "-2": 0}, "capture_of_a_carrier": {"charge_before": -2, "captures": "hole", "zero_phonon_line_eV": 3.63, "relaxation_energy_eV": 1.31, "mean_phonon_energy_meV": 48, "huang_rhys_factor": 27.5, "classical_barrier_to_nonradiative_capture_eV": 1.03, "emission_peak_if_radiative_eV": 2.32, "emission_width_at_300_K_eV": 0.69}}, "structure": {"cell": {"a": 7.754, "b": 7.307, "c": 6.038}, "sites": [["Li", "8e", 0.1612, 0, 0], ["Li", "8g", 0.1474, 0.2721, 0.25], ["Ge", "4c", 0, 0.6601, 0.25], ["O", "8f", 0, 0.2042, 0.5067], ["O", "8g", 0.1951, 0.5366, 0.25]], "relaxed_in": "r²SCAN", "starting_structure": "a measured one from the Crystallography Open Database"}, "ground_state": {"method": "r²SCAN", "program": "our DFT code", "energy_above_hull_meV_per_atom": 0, "magnetic_order": "none"}, "notes_on_the_results": {"notes": ["Aligned by the mean electrostatic potential, HSE06's valence-band top lies 0.83 eV below r²SCAN's, and its conduction-band bottom 0.31 eV above r²SCAN's, whose gap is 5.05 eV with the supercell's settings. Unless it is said below, a deep level stays put while those edges move, so its depth changes by that edge's shift.", "The level (0/−2) takes more than one electron at once, but there the charge −1 lies 0.08 eV higher, so near that a negative U isn't shown.", "At a charge of −2, it has 3 Li at 1.82 to 2.04 Å and 2 Ge at 1.88 to 1.97 Å, and 2 O atoms have moved 0.7 to 0.8 Å away from it. At a charge of 0, it has 1 O at 1.48 Å. At a charge of +1, with one unpaired electron and 79% of the atoms' spin on two O, it has 1 O at 1.34 Å.", "From its element at 0 K, whatever else that would form, it costs 1.10 eV less.", "Where a closed shell's last filled and first empty orbitals lay close in energy and were at least partly localised, our DFT code relaxed it in r²SCAN both without spin and as a triplet. For the charge of +2, where they lay 0.07 eV apart, the triplet was then relaxed in VASP too, and there it lies 0.28 eV lower than the closed shell, and so takes its place. No state with opposed spins and no net moment was sought.", "At a charge of −2 the defect can capture a hole from the valence-band top, which frees 3.63 eV. The atoms then move, by 3.1 amu^½ Å in mass-weighted distance, and give 1.31 eV to phonons, so the emission peaks at 2.32 eV. Of that relaxation, 0.40 eV is the correction for the cell's size, mostly for the ions' polarisation beyond it. The motion and its forces are only those within the cell. By the forces that set off that motion, the phonons' mean energy is 48 meV, and so the Huang–Rhys factor is 28. That makes the band 0.59 eV wide at half its height in the cold, and 0.69 eV at 300 K. The two states' parabolas cross 1.0 eV up, which is the classical barrier to capture without light. Any error in HSE06's gap passes into these energies. This capture is at the level (−1/−2), 3.63 eV above the valence-band top and 2.56 eV below the conduction-band bottom. That isn't among the levels above, since the state at a charge of −1 seems to miss being stable by 0.08 eV (which isn't settled) where it comes nearest. In that state, with one unpaired electron and 75% of the atoms' spin on two O, it has 3 Li at 1.82 to 2.10 Å, 1 Ge at 1.97 Å and 1 O at 2.15 Å. Stiff modes rule the phonons' mean energy, so the Huang–Rhys factor is a lower bound. The hole is taken from its band's edge, though by this method it first traps itself in this crystal, by 0.81 eV, which would lower the zero-phonon line by as much. In our tests in GaN, this method's emission peaks were 0.15 to 0.9 eV too low.", "This method gives each carrier all of its band edge's move from r²SCAN to HSE06, or none of it, though a carrier may really take a part. Carriers that several atoms near the defect share are given none, which may leave the calculated state too low at a charge of +2 and +1. So the energy at a charge of +2 turns on that, and isn't settled.", "These numbers aren't settled, and are only for information. With the Fermi level at the valence-band top, the formation energy came out at 1.75 eV at a charge of +2.", "O₂ is taken as no richer than at 1000 K and 1 bar, and all else is at 0 K. With the Fermi level less than 1.08 eV below the conduction-band bottom its energy is below zero, so it would form until it had pushed the Fermi level back.", "Each charge's spin was chosen at a k-point that splits degenerate levels, and in PBEsol unless another came close there or a triplet was run as above, so a higher one may be the true one. Only its likeliest places were calculated, so a lower one may have been missed. Only the nearest neighbours are listed, so longer bonds may be left out. HSE06 often makes so wide a gap too narrow, by a few tenths of an eV or, in the widest, by over 2 eV, so levels may lie further from one edge or both than is given, and one just inside the true gap may be missed. The edges' error also passes into the formation energies of charged states, and of those with a shallow or localised carrier.", "The remaining notes are on the crystal's structure and ground state.", "Learned potentials relaxed some other structures of this formula and put them higher, and DFT didn't calculate them, so one may still be lower."], "on_the_method": {"known_error": "This sort of defect wasn't checked systematically, but donors' levels deeper than 0.1 eV were 0.4 eV from measured ones on average, and anion vacancies' 0.6 eV; formation energies were 0.5 eV off for Schottky and Frenkel pairs, nearly all in halides, and a like calculation of neutral oxygen vacancies was 0.8 eV off."}}, "run_times": {"this_property": ["Our DFT code, r²SCAN single point (18 atoms, 60 k-points): 8 s on 4 vCPUs (Intel Xeon 6975P-C).", "Our DFT code, HSE06 single point (18 atoms, 32 k-points): 9 s on 16 vCPUs (AMD EPYC 9R45).", "Our DFT code, r²SCAN single point with band energies (18 atoms, 108 k-points, bands at 4 k-points): 9 s on 4 vCPUs (Intel Xeon 6975P-C).", "Our DFT code, r²SCAN DFPT Γ-point phonons, permittivity and Born charges with their ground state (18 atoms, 60 k-points, further k-points of its own for the field's response): 24 s on 16 vCPUs (AMD EPYC).", "pydefect, finite-size charge corrections, 19 runs: 2 to 5 s each on 4 vCPUs, summing to 48 s.", "Our DFT code, r²SCAN relaxation of a supercell's atoms, to compare its spins, 2 runs (73 atoms, 1 k-point): 59 s (2 steps) and 5.7 min (spin-polarised, 10 steps) on 4 vCPUs (Intel Xeon).", "Its runs, timed or not, include those on the perfect crystal, and any on an element, but not those behind its hull of competing phases."]}}